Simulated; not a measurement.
{"formula": "BaAl", "space_group": "P6_3/mmc", "property": "phonon-limited electrical resistivity", "method": {"name": "An attempt at harmonic phonons and their coupling to the electrons by linear response in r²SCAN, without spin–orbit coupling, and then at the Boltzmann equation, whose result our own script scales to the converged plasma energy", "program": "dft"}, "notes": ["The second relaxation and the linear response have no dispersion forces."], "caution": "Some of these results are doubtful; see the notes after them.", "values": {"resistivity_300K_microohm_cm": null}, "structure": {"cell": {"a": 4.57, "c": 18.5}, "sites": [["Ba", "4f", "1/3", "2/3", 0.6183], ["Al", "2b", 0, 0, 0.25], ["Al", "2c", "1/3", "2/3", 0.25]], "relaxed_in": "r²SCAN+rVV10", "starting_structure": "a calculated one from the Alexandria database"}, "ground_state": {"method": "r²SCAN+rVV10", "program": "dft", "energy_above_hull_meV_per_atom": 28, "magnetic_order": "none"}, "notes_on_the_results": {"notes": ["No value is given. It is a semimetal or a poor metal, with a plasma energy of 1.4 eV in r²SCAN, whose few carriers depend too much on the functional and the mesh.", "The run's numbers follow all the same. They may be far off.", "The DFT code relaxed the crystal again in r²SCAN, where its volume is 1.9% larger. Linear response gave its harmonic phonons and their coupling to the electrons, on a mesh that stands for a supercell 14 Å wide. The electrons' smearing of 0.4 eV, with which the phonons were calculated, can hide a weak charge-density wave. For the sums over the Fermi surface, the phonons and their coupling were interpolated onto a much denser mesh.", "By the Boltzmann equation, phonons give a perfect crystal 50.1 μΩ cm at 300 K, as the inverse of its mean conductivity. It is 45.9 in the plane of a and b, and 61.5 along c.", "Carriers, in r²SCAN: a plasma energy of 1.38 eV, 0.24 states per eV per atom at the Fermi level, and a root mean square speed of 0.36 × 10⁶ m/s. The plasma energy is a root mean square over directions. It is 1.40 in the plane of a and b, and 1.35 along c. The density of states is averaged over much less than 0.1 eV, and a mean over that range differs from it.", "Scattering: λ = 0.09, and λ_tr = 0.10 with each collision counted by how much it turns the current. Half of λ_tr comes from phonons under 9.1 meV. The lifetime, by Drude's formula, is 51.0 fs.", "In μΩ cm, the resistivity is 1207 λ_tr over the square of the plasma energy in eV, times 0.97 for how fully 300 K excites the phonons, and times 0.85 for the rest: the current favours the states that scatter least, and the bands change within kT of the Fermi level. With only the temperature and the phonons' excitation changed, as in Ziman's formula, it rises by 0.354% per K at 300 K, and falls to 9.45 μΩ cm at 77 K, where that formula errs high. Half of the resistivity at 77 K comes from phonons under 8.3 meV.", "The mean free path, weighted by the current, is 23.0 nm. A square wire 8 nm wide along a, the best of three directions at right angles, would have 126 μΩ cm, if its walls scatter every electron diffusely. Wires in other directions may differ: in our two tests on cubic metals, they gave up to 7% more in NiAl, and about twice as much in ReO₃.", "By Drude's formula, the resistivity is scaled from the plasma energy on the Fermi surface's mesh to the converged one. The mean free path isn't scaled, and its change with the mesh isn't given. With an eighth of the points on the mesh for the Fermi surface, the resistivity comes out 1% higher, and changes by up to 8% along single directions, and the wire's differs by 1%. That is usually mostly the coarser mesh's own error, and no error bar. The full mesh's density of states is within 3% of the converged one. The phonons' own mesh wasn't refined. The phonons were calculated directly at none of the wavevectors that would double the primitive cell, so an instability there could be missed."], "on_the_method": {"known_error": "In our tests it gave 0.35 to 1.6 times the measured resistivities of 37 compounds, and typically 0.85 times. Those runs had passed the checks that this one failed."}}, "run_times": {"this_property": ["r²SCAN single point (8 atoms, 50 k-points): 6 s on 4 vCPUs (Intel Xeon).", "r²SCAN relaxation (8 atoms, 128 k-points, 5 steps): 13 s on 4 vCPUs (Intel Xeon).", "r²SCAN relaxation (8 atoms, 363 k-points, 2 steps): 7 s on 16 vCPUs (Intel Xeon).", "r²SCAN DFPT electron–phonon coupling with its ground state, Boltzmann resistivity and Eliashberg equations (8 atoms, 72 k-points, 9-point q-mesh, 1,944-point fine k- and q-mesh): 16 min on 32 vCPUs (AMD EPYC).", "Together these used 8.4 vCPU-hours."]}}